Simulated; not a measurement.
{"formula": "La2Sc2Si2C", "space_group": "I4/mmm", "property": "band gap", "method": {"name": "HSE06, without phonons or spin–orbit coupling", "program": "dft", "known_error": "In our tests HSE06 closed several narrow gaps, of up to 0.3 eV, and an optical one of 0.75 eV. A zero can also be false where the real crystal has a lower symmetry."}, "values": {"band_gap_eV": 0.0}, "structure": {"cell": {"a": 4.478, "c": 15.977}, "sites": [["La", "4e", 0, 0, 0.1642], ["Sc", "4c", 0, 0.5, 0], ["Si", "4e", 0, 0, 0.3766], ["C", "2a", 0, 0, 0]], "relaxed_in": "r²SCAN", "starting_structure": "a guess, made by putting other elements into another crystal's structure, and relaxing or resizing it with learned potentials"}, "ground_state": {"method": "r²SCAN", "program": "dft", "energy_above_hull_meV_per_atom": 0, "band_gap_eV": 0.0, "magnetic_order": "none"}, "notes_on_the_results": {"notes": ["The valence and conduction bands overlap, by at least 0.51 eV."]}, "run_times": {"this_property": ["HSE06 single point with band energies (7 atoms, 147 k-points, bands at 8 k-points): 2.2 min on 16 vCPUs (AMD EPYC)."]}}